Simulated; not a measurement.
{"formula": "ScMgPd14", "space_group": "P4/mmm", "property": "orbital make-up of the electronic states", "method": {"name": "r²SCAN, with Löwdin's projections of the states", "program": "our DFT code", "known_error": "In our tests on 61 crystals, our DFT code and VASP agreed within 0.05 eV on a centre and 1 point on a share nine times in ten, but another choice of orbitals often changes a share by 10 to 60% of itself, and typically moves a centre by 0.1 eV, or by 0.3 for an early metal's d and 0.7 for a metal's p."}, "notes": ["Our DFT code projects the states on free atoms' orbitals, made orthogonal by Löwdin's method, and our own script averages over energy, so counts and shares are approximate.", "A shell's centre is the mean energy of the middle 80% of its filled states, over all its element's atoms, and its marks are the means around their 10% and 90% points. Its count includes its share of the bonds, so a formally empty shell has one too.", "Energies are from the Fermi level, and states are counted down to −12 eV, or −17 for Sc 3d. A shell may have gaps between its marks, so its centre is a mean and needn't be a level. Weight in a distant band can pull a mark far out, and the centre too.", "Densities of states are of both spins, and are converged to about 5%, except beside narrow peaks and in dips. Those at the Fermi level are averaged over about 0.1 eV, so beside a steep edge they take in its tail.", "The rest of the states lies in shells that aren't named, such as most elements' outer s, or in no orbital, as between the atoms. Most metals' empty p shells aren't projected on, so their neighbours' counts and shares take in part of that weight.", "The d shell of Sc is wide enough to take in part of the neighbours' states, so its weight in the filled states and at the Fermi level can be too high."], "structure": {"cell": {"a": 5.548, "c": 7.887}, "sites": [["Sc", "1a", 0, 0, 0], ["Mg", "1c", 0.5, 0.5, 0], ["Pd", "1b", 0, 0, 0.5], ["Pd", "1d", 0.5, 0.5, 0.5], ["Pd", "2e", 0, 0.5, 0.5], ["Pd", "2f", 0, 0.5, 0], ["Pd", "8r", 0.2498, 0.2498, 0.2493]], "relaxed_in": "r²SCAN", "starting_structure": "a calculated one from the Alexandria database"}, "values": {"filled_shells": {"Sc 3d": {"electrons_per_atom": 1.7, "centre_eV": -2.76, "lower_mark_eV": -4.6, "upper_mark_eV": -0.8}, "Pd 4d": {"electrons_per_atom": 9.3, "centre_eV": -2.54, "lower_mark_eV": -4.5, "upper_mark_eV": -0.6}}, "states_at_the_fermi_level_per_eV_per_atom": 1.05, "mean_states_per_eV_per_atom_in_ranges_from_the_fermi_level": {"−1.5 to 0 eV": 1.64, "−0.3 to 0 eV": 1.46, "0 to 0.3 eV": 0.69, "0 to 1.5 eV": 0.39}, "shares_at_the_fermi_level_percent": {"Pd 4d": 91, "Sc 3d": 1, "the rest": 8}, "states_at_the_fermi_level_per_eV_per_atom_of_its_element": {"Sc 3d": 0.13, "Pd 4d": 1.09}}, "ground_state": {"method": "r²SCAN", "program": "our DFT code", "energy_above_hull_meV_per_atom": 18, "magnetic_order": "none"}, "notes_on_the_results": {"notes": ["Within 1.5 eV of the Fermi level the density of states, per eV and atom and averaged over about 0.1 eV, is highest (2.22) at −1.45 eV. Within 1.5 eV of the Fermi level it is lowest (0.19) at the upper end of that range."]}, "run_times": {"this_property": ["Our DFT code, r²SCAN single point with density of states (16 atoms, 245 k-points, 1,296-point k-mesh for the density of states): 54 s on 16 vCPUs (Intel Xeon)."]}}